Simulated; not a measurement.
{"formula": "LaSbO4", "space_group": "C2/c", "property": "relaxed structure and formation energy", "method": {"name": "r²SCAN", "program": "dft", "known_error": "On oxides and halides in our tests, it missed measured formation enthalpies by 0.07 eV per atom and volumes by 1% on average. Its competing phases and elements may have used any of our builds. Put on one zero, their energies agreed within 0.13 meV per atom in nine of ten, but about one magnetic run in fifty ended in another state."}, "notes": ["A learned potential took the relaxation's first steps, and DFT finished it. No distortion of lower symmetry was looked for, except any that an order of spins or orbitals brings, so the crystal may be unstable against one.", "The values with spin–orbit coupling rest on a further run, with no atom moved. All the others leave it out.", "The hull is built from a list of measured and predicted phases of these elements, in the same method. Most of those were relaxed by a learned potential and then loosely by DFT, which in a few left the potential's cell as it was.", "A label such as O1 counts that element's sites, in the structure's order.", "The formation energy is relative to double hcp La, rhombohedral Sb and O₂ molecules.", "The gap in r²SCAN is typically 20 to 30% too narrow, by our tests."], "values": {"formation_energy_eV_per_atom": -2.537, "energy_above_hull_meV_per_atom": 43, "cohesive_energy_eV_per_atom": 5.51, "band_gap_eV": 3.11, "gap_is_direct": true, "least_direct_gap_eV": 3.11, "density_g_per_cm3": 6.43, "volume_Å3_per_atom": 13.97, "magnetic_order": "none", "formation_energy_with_spin_orbit_eV_per_atom": -2.531, "band_gap_with_spin_orbit_eV": 3.11, "least_direct_gap_with_spin_orbit_eV": 3.11, "dimensions_of_bonding": 3, "is_polar": false, "nearest_neighbours_Å": {"Sb–O": 1.92, "La–O": 2.38}, "neighbours": {"La": "8 O at 2.38 to 2.80 Å", "Sb": "6 O (2 at 1.92, 2 at 2.00 and 2 at 2.15 Å)", "O1": "1 Sb at 1.92 Å and 2 La at 2.38 and 2.43 Å", "O2": "2 Sb at 2.00 and 2.15 Å (102° apart) and 2 La at 2.57 and 2.80 Å"}, "shortest_distances_of_other_pairs_Å": {"Sb–Sb": 3.23, "La–Sb": 3.66, "La–La": 3.79}, "lowest_mixture_of_other_formulas": [{"formula": "LaSb3O9", "space_group": "Cmcm", "share_of_atoms": 0.542, "formation_energy_eV_per_atom": -2.013, "structure_is_from": "the Materials Project"}, {"formula": "La3SbO7", "space_group": "Cmcm", "share_of_atoms": 0.458, "formation_energy_eV_per_atom": -3.158, "structure_is_from": "the Materials Project"}], "energy_above_that_mixture_meV_per_atom": 1}, "structure": {"cell": {"a": 7.2, "b": 11.349, "c": 5.107, "beta": 126.56}, "sites": [["La", "4e", 0, 0.1436, 0.25], ["Sb", "4e", 0, 0.587, 0.25], ["O", "8f", 0.1506, 0.2959, 0.664], ["O", "8f", 0.2143, 0.4666, 0.2128]], "relaxed_in": "r²SCAN", "before_relaxation": {"source": "a calculated one from the Alexandria database", "space_group": "C2/c", "cell": {"a": 7.238, "b": 11.458, "c": 5.152, "beta": 126.61}, "sites": [["La", "4e", 0, 0.1447, 0.25], ["Sb", "4e", 0, 0.5867, 0.25], ["O", "8f", 0.1511, 0.2953, 0.6627], ["O", "8f", 0.2168, 0.4671, 0.2161]]}}, "notes_on_the_results": {"notes": ["Through its 8 O, La shares edges with 4 La and 4 Sb, and corners with 4 Sb. Through its 6 O, Sb shares edges with 4 La and 2 Sb, and corners with 4 La.", "The crystal lies 43 meV per atom above another structure of this formula, one from the Materials Project in space group P2_1/c. That structure has a formation energy of −2.580 eV per atom and 14.9 Å³ per atom, and is listed with 24 atoms in its primitive cell. On its own mesh of k-points, that structure's gap is 3.9 eV in r²SCAN. The Materials Project or the COD lists a sample in that space group.", "No moments survive from a start with parallel spins.", "The band gap is direct, at Γ. The valence bands are as high at a point near k = (0, 0.33, 0), to within 0.01 eV. Here k is in the reciprocal axes of the conventional cell."]}, "run_times": {"relaxation_and_ground_state": ["The learned potential PET-MAD, first guess at the structure, which DFT may not use (12 atoms): 14 s on 4 vCPUs (Intel Xeon).", "r²SCAN single point, 3 runs (12 atoms): from 10 s (36 k-points) to 24 s (240 k-points) on 4 vCPUs (Intel Xeon), summing to 58 s.", "r²SCAN relaxation (12 atoms, 60 k-points, 6 steps): 29 s on 4 vCPUs (Intel Xeon).", "r²SCAN single point with band energies (12 atoms, 60 k-points, bands at 119 k-points): 5 s on 16 vCPUs (AMD EPYC).", "r²SCAN single point with band energies (12 atoms, 60 k-points, bands at 15 k-points): 10 s on 4 vCPUs (Intel Xeon).", "r²SCAN+SOC single point with band energies (12 atoms, 36 k-points, bands at 12 k-points): 10 s on 16 vCPUs (Intel Xeon).", "Together these used 11 vCPU-minutes."]}}